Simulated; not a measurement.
{"layers_of": "MeCp", "formula": "C6H7", "series": "Only the coverage changes.", "abbreviations": {"MeCp": "methylcyclopentadienyl, C6H7"}, "face": "PtSi(011)", "about": "Part of a network of reactions for the thermal atomic layer deposition of PtSi on itself. The slab was cut from the crystal at rev-vdW-DF2's lattice (a = 5.657, b = 3.626, c = 5.967 Å), and is 8.2 Å thick, with its lowest 50% of atoms held and Si outermost. In rev-vdW-DF2 it had the lowest surface energy of 37 endings of 9 low-index faces that aren't polar, each in its smallest cell, at chemical potentials midway between those of the film's equilibria with its two neighbouring solids. In rev-vdW-DF2's tests of this slab with Cl, CO and an adatom, a finer k-mesh than the energies' moved an energy of adsorption by up to 0.02 eV (1.4%), and more held layers by 0.11 eV (9.7%), where the percentages are of those energies' mean size.", "method": "Plane-wave PAW DFT in our DFT code. rev-vdW-DF2 made the structures and vibrations, from starts that learned potentials proposed, and r²SCAN+rVV10, optB88-vdW and RPBE are single points on those structures. optB88-vdW is close kin to rev-vdW-DF2, so their agreement shows little. RPBE has no dispersion, so it binds large fragments too weakly, to the slab and to each other. A star marks what is adsorbed. Energies are electronic, with no zero-point energy unless they say so. PET-MAD ran with D3 dispersion. The slab is Pt48Si48, with its lowest 48 atoms held, in a cell of 1.58 nm² by 27.5 Å, with a dipole correction. Its k-mesh is 2×2 shifted for structures and 2×2 shifted for energies, which are extrapolated from a Gaussian smearing of 0.2 eV. Each energy had a search for lower electronic states. rev-vdW-DF2's also tested for a magnet, and the other methods have spin only where it found one. Each layer is the lowest that was found with every copy whole and touching the slab, and with no atom of the slab over about 1.8 Å from its site. It has to repeat with the cell, so an order that doesn't fit is missed. Copies may not come within bonding distance, of about 1.25 single bonds, except by metal, Si or B atoms, or as bare P. Nothing here tests a layer against breaking up, or against a compound of the film. The cell holds only a few copies, and some counts can't pack evenly in it. So where the binding jumps, and by how much, depends on the cell as well as on the ligand. ", "known_errors": ["Against 9 binding energies of H, O and small molecules on Ru, Rh and Ir, derived from measurements, the mean absolute error was 0.33 eV (29% of the mean size) in rev-vdW-DF2, 0.49 (43%) in r²SCAN+rVV10, 0.33 (29%) in optB88-vdW and 0.29 (25%) in RPBE. In rev-vdW-DF2, all of them were too strong. RPBE's error is mostly that of NH₃ and two alkanes, which it binds too weakly or not at all. In rev-vdW-DF2, 7 differences between them of over 0.2 eV (0.61 on average) were 25% off, and 100% had the right sign. So rev-vdW-DF2 missed our pass mark (0.2 eV and 25%, with differences under 50% off and 85% right in sign). Trends between faces are barely tested. No measured case had a halogen, a precursor or a large ligand, or was on Mo or a compound.", "Against the 7 densest layers seen in vacuum on Ru and Rh, the mean absolute error was 0.10 of a layer (17% of the mean size) in rev-vdW-DF2, 0.14 (23%) in r²SCAN+rVV10, 0.10 (17%) in optB88-vdW and 0.08 (14%) in RPBE. Ours end where one more molecule binds by under 30 kT, partly at assumed temperatures, and Cl's and Br's were 56% and 31% too dense in rev-vdW-DF2, though slow sticking may limit the measured ones. Against 2 measured falls of binding with coverage on Ru, the mean absolute error was 0.18 eV (41% of the mean size) in rev-vdW-DF2, 0.15 (34%) in r²SCAN+rVV10, 0.18 (40%) in optB88-vdW and 0.07 (16%) in RPBE. So rev-vdW-DF2 met our pass mark (20% in the layers, and 0.2 eV and 50% in the falls). No measured case was of a large ligand, or on Mo or a compound.", "For 42 random fragments and faces, a search twice as long from another seed differed by 0.010 eV a copy on average over 216 counts (4% of their mean change with coverage), and 0.24 at worst, where no atom of the slab had moved by over 0.8 Å. Where one had, it was 0.037 eV a copy on average over 69 counts (11% of their mean change with coverage), and 0.23 at worst.", "In 54 random cases with no spin in the narrower cells, VASP's r²SCAN+rVV10 gave the changes in a copy's mean energy with coverage within 0.011 eV of this program's on average (2.4% of their mean size), and 0.05 eV at worst."], "search": "At each count the learned potential PET-MAD began 80 to 112 relaxations, of ordered and random arrangements and of changes to the lowest. Another learned potential also ranked the lowest, with short anneals. DFT relaxed up to 5 of each count, and a lower one may exist.", "reaction": "6 CH4(g) → (MeCp)* + 8.5 H2(g)", "how_to_read": "A further copy's energy is the mean for those added since the row before. Structures have z from the clean slab's highest atom, and leave out H. Distances between copies leave out H.", "clean_face_in_rev-vdW-DF2": {"sides_Å": [[13.3, 0.0], [-5.96, 11.88]], "repeats_of_its_smallest_cell": 4, "work_function_eV": 5.07, "highest_atoms_Å": "Si 3.23 7.17 -1.88; Si -1.58 10.14 -1.88; Si 8.04 4.20 -1.88; Si -0.44 1.22 -1.88; Si 4.39 10.55 -1.88; Si 5.53 1.64 -1.88; Si 9.20 7.59 -1.88; Si 0.72 4.61 -1.88; Pt 5.21 8.37 -1.12; Pt 0.40 11.34 -1.12; Pt 10.02 5.40 -1.12; Pt 1.54 2.43 -1.12; Pt 10.53 0.98 -1.12; Pt 5.72 3.95 -1.12; Pt -3.91 9.89 -1.12; Pt 0.90 6.92 -1.12; Pt 7.83 1.90 -0.97; Pt 3.02 4.87 -0.96; Pt 6.69 10.82 -0.96; Pt -1.80 7.84 -0.97; Pt 2.43 9.34 -0.97; Pt 3.58 0.42 -0.97; Pt 7.24 6.37 -0.97; Pt -1.24 3.40 -0.97; Si 0.15 9.08 0.00; Si 1.30 0.17 0.00; Si 4.96 6.11 0.00; Si 9.77 3.14 0.00; Si 2.66 11.63 0.00; Si 3.81 2.72 0.00; Si 7.48 8.66 0.00; Si -1.00 5.69 -0.01"}, "layers": [{"copies": 1, "per_nm²": 0.6, "each_further_copy_eV": {"rev-vdW-DF2": 5.1, "r²SCAN+rVV10": 5.64, "optB88-vdW": 5.12, "RPBE": 6.8, "range": "1.70 eV, 30% of their mean size (0.54 eV without RPBE)", "signs": "agree"}, "in_rev-vdW-DF2": {"copies_by_their_bonds": {"C to 1 Pt; C to 1 Si (×2)": 1}, "bonds_to_the_slab_Å": {"C–Pt": "2.29", "C–Si": "1.93 to 1.94"}, "mean_bader_charge_e": -1.07, "work_function_eV": 4.61, "largest_move_of_a_slab_atom_Å": 0.09, "structure_Å": "C 8.65 4.81 2.96; C 10.03 4.58 2.44; C 11.06 5.46 2.43; C 12.25 4.93 1.70; C 11.88 3.49 1.35; C 10.41 3.32 1.75"}}, {"copies": 2, "per_nm²": 1.3, "each_further_copy_eV": {"rev-vdW-DF2": 5.08, "r²SCAN+rVV10": 5.63, "optB88-vdW": 5.08, "RPBE": 6.89, "range": "1.81 eV, 32% of their mean size (0.55 eV without RPBE)", "signs": "agree"}, "mean_of_all_copies_eV": {"rev-vdW-DF2": 5.09, "r²SCAN+rVV10": 5.64, "optB88-vdW": 5.1, "RPBE": 6.85}, "in_rev-vdW-DF2": {"copies_by_their_bonds": {"C to 1 Pt; C to 1 Si (×2)": 2}, "bonds_to_the_slab_Å": {"C–Pt": "2.26 to 2.27", "C–Si": "1.94 to 1.95"}, "to_the_nearest_other_copy_Å": "3.66", "mean_bader_charge_e": -1.12, "work_function_eV": 4.3, "largest_move_of_a_slab_atom_Å": 0.1, "structure_Å": "C 8.81 4.59 3.15; C 10.15 4.43 2.53; C 11.18 5.30 2.53; C 12.32 4.83 1.69; C 11.95 3.40 1.30; C 10.49 3.21 1.73; C 9.39 8.46 3.01; C 8.59 9.59 2.46; C 8.92 10.90 2.44; C 7.94 11.72 1.68; C 6.80 10.74 1.33; C 7.30 9.35 1.74"}}, {"copies": 3, "per_nm²": 1.9, "each_further_copy_eV": {"rev-vdW-DF2": 5.17, "r²SCAN+rVV10": 5.75, "optB88-vdW": 5.16, "RPBE": 7.02, "range": "1.86 eV, 32% of their mean size (0.59 eV without RPBE)", "signs": "agree"}, "mean_of_all_copies_eV": {"rev-vdW-DF2": 5.12, "r²SCAN+rVV10": 5.67, "optB88-vdW": 5.12, "RPBE": 6.9}, "in_rev-vdW-DF2": {"copies_by_their_bonds": {"C to 1 Pt; C to 1 Si (×2)": 3}, "bonds_to_the_slab_Å": {"C–Pt": "2.25 to 2.26", "C–Si": "1.94 to 1.95"}, "to_the_nearest_other_copy_Å": "3.69 to 3.79", "mean_bader_charge_e": -1.15, "work_function_eV": 4.06, "largest_move_of_a_slab_atom_Å": 0.12, "structure_Å": "C -0.87 10.72 3.02; C 0.49 10.50 2.47; C 1.52 11.37 2.44; C 2.68 10.86 1.66; C 2.30 9.40 1.31; C 0.84 9.24 1.74; C 8.78 4.62 3.14; C 10.13 4.45 2.52; C 11.16 5.32 2.51; C 12.31 4.85 1.68; C 11.93 3.41 1.30; C 10.47 3.23 1.73; C 9.17 8.48 3.19; C 8.43 9.61 2.55; C 8.77 10.92 2.53; C 7.85 11.72 1.68; C 6.73 10.75 1.29; C 7.21 9.36 1.74"}}, {"copies": 4, "per_nm²": 2.5, "each_further_copy_eV": {"rev-vdW-DF2": 5.19, "r²SCAN+rVV10": 5.77, "optB88-vdW": 5.16, "RPBE": 7.12, "range": "1.96 eV, 34% of their mean size (0.61 eV without RPBE)", "signs": "agree"}, "mean_of_all_copies_eV": {"rev-vdW-DF2": 5.13, "r²SCAN+rVV10": 5.7, "optB88-vdW": 5.13, "RPBE": 6.96}, "in_rev-vdW-DF2": {"copies_by_their_bonds": {"C to 1 Pt; C to 1 Si (×2)": 4}, "bonds_to_the_slab_Å": {"C–Pt": "2.24", "C–Si": "1.95"}, "to_the_nearest_other_copy_Å": "3.81", "mean_bader_charge_e": -1.18, "work_function_eV": 3.85, "largest_move_of_a_slab_atom_Å": 0.11, "structure_Å": "C 10.31 -0.41 3.21; C 9.58 0.71 2.56; C 9.91 2.02 2.53; C 9.00 2.82 1.67; C 7.87 1.83 1.29; C 8.36 0.45 1.75; C 0.35 1.63 3.18; C 1.69 1.47 2.55; C 2.71 2.36 2.52; C 3.85 1.89 1.67; C 3.48 0.44 1.30; C 2.02 0.26 1.75; C 4.02 7.57 3.18; C 5.36 7.41 2.55; C 6.38 8.30 2.52; C 7.52 7.83 1.67; C 7.14 6.39 1.30; C 5.69 6.20 1.75; C 0.68 5.53 3.21; C -0.05 6.65 2.56; C 0.29 7.96 2.53; C -0.63 8.76 1.67; C -1.76 7.77 1.29; C -1.27 6.39 1.75"}}, {"copies": 5, "per_nm²": 3.2, "each_further_copy_eV": {"rev-vdW-DF2": 6.21, "r²SCAN+rVV10": 6.93, "optB88-vdW": 5.95, "RPBE": 7.79, "range": "1.84 eV, 27% of their mean size (0.98 eV without RPBE)", "signs": "agree"}, "mean_of_all_copies_eV": {"rev-vdW-DF2": 5.35, "r²SCAN+rVV10": 5.94, "optB88-vdW": 5.29, "RPBE": 7.12}, "in_rev-vdW-DF2": {"copies_by_their_bonds": {"C to 1 Pt; C to 1 Si (×2)": 3, "C to 1 Si": 2}, "bonds_to_the_slab_Å": {"C–Pt": "2.23 to 2.27", "C–Si": "1.93 to 1.95"}, "to_the_nearest_other_copy_Å": "3.32 to 3.66", "mean_bader_charge_e": -0.94, "work_function_eV": 3.83, "largest_move_of_a_slab_atom_Å": 0.16, "structure_Å": "C 5.48 8.24 4.77; C 4.93 7.36 3.69; C 3.51 7.12 3.47; C 3.35 6.28 2.42; C 4.68 5.92 1.88; C 5.63 6.64 2.77; C 6.02 3.68 4.66; C 5.05 3.13 3.66; C 3.60 3.15 3.82; C 3.01 2.58 2.74; C 4.08 2.14 1.79; C 5.34 2.55 2.46; C 11.05 2.06 3.13; C 11.00 3.41 2.50; C 9.82 3.87 1.69; C 10.16 5.31 1.28; C 11.63 5.54 1.70; C 11.99 4.33 2.49; C 1.80 12.39 3.51; C 1.64 11.18 2.65; C 2.72 10.75 1.70; C 2.31 9.34 1.26; C 0.85 9.16 1.73; C 0.60 10.32 2.62; C 9.49 8.57 3.06; C 8.63 9.65 2.50; C 8.92 10.97 2.48; C 7.94 11.75 1.67; C 6.84 10.74 1.32; C 7.37 9.38 1.75"}}, {"copies": 8, "per_nm²": 5.1, "each_further_copy_eV": {"rev-vdW-DF2": 6.29, "r²SCAN+rVV10": 6.98, "optB88-vdW": 5.97, "RPBE": 8.49, "range": "2.52 eV, 36% of their mean size (1.01 eV without RPBE)", "signs": "agree"}, "mean_of_all_copies_eV": {"rev-vdW-DF2": 5.7, "r²SCAN+rVV10": 6.33, "optB88-vdW": 5.55, "RPBE": 7.64}, "in_rev-vdW-DF2": {"copies_by_their_bonds": {"C to 1 Si": 8}, "bonds_to_the_slab_Å": {"C–Si": "1.92 to 1.94"}, "to_the_nearest_other_copy_Å": "3.02 to 3.18", "mean_bader_charge_e": -0.61, "work_function_eV": 3.97, "largest_move_of_a_slab_atom_Å": 0.11, "structure_Å": "C -1.14 11.64 4.63; C -0.78 10.62 3.60; C 0.04 9.46 3.92; C 0.11 8.65 2.83; C -0.67 9.26 1.72; C -1.15 10.55 2.29; C 2.82 11.93 5.52; C 3.06 11.54 4.09; C 2.20 11.66 3.05; C 2.81 11.02 1.84; C 4.18 10.64 2.29; C 4.30 10.94 3.61; C 9.55 5.17 5.03; C 9.56 4.26 3.84; C 10.04 2.89 3.89; C 9.86 2.29 2.69; C 9.20 3.26 1.78; C 9.12 4.52 2.58; C -0.25 6.37 5.35; C -0.24 5.78 3.98; C -1.21 5.82 3.03; C -0.78 5.03 1.84; C 0.62 4.62 2.18; C 0.91 5.06 3.43; C 4.64 3.68 5.26; C 4.71 3.12 3.87; C 5.91 2.51 3.30; C 5.61 1.95 2.10; C 4.17 2.20 1.80; C 3.70 2.98 2.97; C 3.04 7.61 2.51; C 4.30 6.91 2.77; C 5.15 7.02 3.83; C 6.26 6.11 3.66; C 6.10 5.42 2.49; C 4.82 5.85 1.86; C 1.56 1.56 5.22; C 1.10 1.18 3.85; C 1.63 0.27 2.98; C 0.71 0.12 1.82; C -0.38 1.10 2.09; C -0.12 1.72 3.27; C 8.23 9.75 5.22; C 8.33 9.15 3.85; C 9.54 8.53 3.32; C 9.27 7.97 2.11; C 7.84 8.21 1.78; C 7.34 9.02 2.93"}}], "denser_layers": "With 9 copies PET-MAD's relaxations left no such layer: two copies came within bonding distance (32 starts). DFT didn't try that count. So the last row is where the search ended, and a real layer may saturate before or after it.", "whether_the_methods_agree_on_further_copies": {"margin_eV": 0.05, "on_each_member's_sign": {"agree": 6, "disagree": 0}, "on_each_pair's_order": {"agree": 10, "disagree": 0, "too_close_to_tell": 5}}, "run_times": ["a search for a fragment's layers with the learned potential PET-MAD (252 atoms): 8,252 s on 16 vCPUs (AMD EPYC).", "anneals by molecular dynamics, and relaxations with a learned potential, and not DFT, 6 runs (109 to 200 atoms): 114 to 141 s each on one shared H100.", "relaxations with a learned potential, and not DFT, 6 runs (109 to 200 atoms): 2 to 3 s each on one shared H100.", "rev-vdW-DF2 relaxation of a slab in our DFT code, 26 runs (96 to 200 atoms): 43 to 666 s each on 16 vCPUs (AMD EPYC, Intel Xeon).", "rev-vdW-DF2 single point on a slab in our DFT code, with a search for lower electronic states, 8 runs (96 to 200 atoms): 36 to 664 s each on 16 vCPUs (AMD EPYC, Intel Xeon).", "r²SCAN+rVV10 single point on a slab in our DFT code, with a search for lower electronic states, 7 runs (96 to 200 atoms): 139 to 413 s each on 16 vCPUs (AMD EPYC, Intel Xeon).", "optB88-vdW single point on a slab in our DFT code, with a search for lower electronic states, 7 runs (96 to 200 atoms): 39 to 86 s each on 16 vCPUs (AMD EPYC, Intel Xeon).", "RPBE single point on a slab in our DFT code, with a search for lower electronic states, 7 runs (96 to 200 atoms): 25 to 79 s each on 16 vCPUs (AMD EPYC)."]}